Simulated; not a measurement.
{"formula": "K4Pa3NpO12", "space_group": "Im-3m", "property": "effective masses", "method": {"name": "r²SCAN without spin–orbit coupling or phonons, as the bare bands' conductivity masses, averaged over each edge's carriers at 300 K", "program": "The DFT code and BoltzTraP2 26.3.1"}, "notes": ["The distance to the next band is the least at one k-point, among the states within 0.1 eV of the edge.", "The masses are averaged over magnetic domains.", "The moments are held in their order, which a real crystal may have lost at 300 K. Another order, even of nearly the same energy, can halve or double a heavy mass.", "Values are capped at 50 mₑ. A heavier mass is only rough, and the interpolation's noise can make it far too light.", "The calculated cell is nearly 8 copies of a smaller one. That folds the bands, so the next band can be the same one, brought from another wavevector.", "In reality an actinide's 5f bands are much changed by spin–orbit coupling and by correlation, which are left out, so the figures for any edge that is made of them are only a rough guide.", "The remaining notes are on the crystal's structure and ground state.", "Few compounds of Pa have been made, so a missing competing phase is likelier than usual.", "A partly filled 5f shell has several states in r²SCAN, and a calculation can end in one that is up to 0.1 eV per atom above the lowest, with another gap and another ranking of the magnetic orders.", "The ground state's moments on neptunium are the spins alone, without the orbital moments that spin–orbit coupling brings. The real moments on neptunium, and their order, may be quite different, or they may vanish.", "r²SCAN puts the filled 5f levels of neptunium too high and the empty ones too low, so the real gap may be much wider than r²SCAN's, as it was by 1.5 to 2 eV in our tests of three dioxides.", "With spin–orbit coupling a gap in r²SCAN is usually too narrow, so it needn't be nearer the real one than the gap without.", "r²SCAN can choose the wrong magnetic order, or give one to a crystal that really has none."], "caution": "Some of these results are doubtful; see the notes after them.", "structure": {"cell": {"a": 8.674}, "sites": [["K", "8c", 0.25, 0.25, 0.25], ["Pa", "6b", 0, 0.5, 0.5], ["Np", "2a", 0, 0, 0], ["O", "12d", 0.25, 0, 0.5], ["O", "12e", 0.248, 0, 0]], "relaxed_in": "r²SCAN", "starting_structure": "a calculated one from the Alexandria database"}, "values": {"electron_mass_mₑ": "over 50", "electron_density_of_states_mass_mₑ": 28, "effective_density_of_conduction_states_at_300_K_per_cm3": 3.8e+21, "distance_to_the_next_conduction_band_of_its_spin_eV": 0.0, "hole_mass_mₑ": "over 50", "hole_density_of_states_mass_mₑ": 17, "effective_density_of_valence_states_at_300_K_per_cm3": 1.8e+21, "distance_to_the_next_valence_band_of_its_spin_eV": 0.49}, "ground_state": {"method": "r²SCAN", "program": "dft", "energy_above_hull_meV_per_atom": 11, "magnetic_order": "antiferromagnetic"}, "notes_on_the_results": {"notes": ["Electrons: 370 mₑ in all directions. Their density-of-states mass, with all bands and valleys, is 28.3 mₑ. At the edge's own wavevector, the next band of its spin lies 0.01 eV higher. Among the states within 0.1 eV of the edge, that vertical distance falls to zero.", "Holes: 230 mₑ in all directions. Their density-of-states mass, with all bands and valleys, is 17.0 mₑ. At the edge's own wavevector, the next band of its spin lies 0.53 eV lower. Among the states within 0.1 eV of the edge, that vertical distance falls to about 0.49 eV.", "The gap of these bands, 1.23 eV, is well under HSE06's, 3.21, so their edges may be other states than the real ones, or have other shapes.", "The remaining notes are on the crystal's structure and ground state.", "The spins lie 7.5 Å or more apart and hardly couple, so they would be paramagnetic at all but the lowest temperatures.", "A distortion to a lower symmetry strains the crystal by up to 0.2% and shifts atoms by up to 0.02 Å, which is averaged out in the structure that is given.", "The ground state's band edges weren't searched for again with spin–orbit coupling, so its gap with that may be too wide."], "on_the_method": {"known_error": "We have no test on magnets or on bands as narrow as its electrons' and holes', whose masses depend strongly on the functional, and whose real carriers often hop as small polarons."}}, "run_times": {"this_property": ["r²SCAN single point with band energies, 4 runs (40 atoms, 60 k-points, spin-polarised): from 2.3 min (bands at 32 k-points) to 6.6 min (bands at 320 k-points) on 16 vCPUs, summing to 15 min.", "BoltzTraP2, band interpolation and Boltzmann transport (40 atoms, 14 bands, 32 irreducible k-points): 4 s on 4 vCPUs (AMD EPYC).", "Together these used 4.0 vCPU-hours."]}}